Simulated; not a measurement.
{"step": "Al(Me-amd)(CH3)2* → Al(Me-amd)(CH3)* + CH3*", "abbreviations": {"Me-amd": "N,N'-dimethylacetamidinate, C4H9N2"}, "face": "θ-CuAl₂(101)", "about": "Part of a network of reactions for the thermal atomic layer deposition of CuAl2 on itself. The slab was cut from the crystal at rev-vdW-DF2's lattice (a = 6.044, c = 4.870 Å), and is 6.3 Å thick, with its lowest 42% of atoms held and Al and Cu outermost. In rev-vdW-DF2 its surface energy is 20% above that of the lowest face that was tried, (001), at chemical potentials midway between those of the film's equilibria with its two neighbouring solids. In rev-vdW-DF2's tests of this slab with Cl, CO and an adatom, a finer k-mesh than the energies' moved an energy of adsorption by up to 0.03 eV (2.5%), a wider cell (where the site was the same) by 0.01 eV (1.1%), and more held layers by 0.11 eV (10.4%), where the percentages are of those energies' mean size. By rev-vdW-DF2's static energies this ending would take up more Al even at the film's Al-poor limit, so a lone fragment here binds to a face that would probably be partly covered. The film is taken to be this form of the crystal, though it may grow in another, or be amorphous.", "method": "Plane-wave PAW DFT in our DFT code. rev-vdW-DF2 made the structures and vibrations, from starts that learned potentials proposed, and r²SCAN+rVV10, optB88-vdW and RPBE are single points on those structures. optB88-vdW is close kin to rev-vdW-DF2, so their agreement shows little, and RPBE has no dispersion, so it binds large fragments too weakly. A star marks what is adsorbed. Each fragment is alone in its cell on a clean face, where a film that grows is crowded and rough. Energies are electronic, with no zero-point energy unless they say so. The slab is Al48Cu24, with its lowest 30 atoms held, in a cell of 1.41 nm² by 25 Å, with a dipole correction. Its k-mesh is 2×2 shifted for structures and 3×3 shifted for energies, which are extrapolated from a Gaussian smearing of 0.2 eV. Each energy had a search for lower electronic states. rev-vdW-DF2's also tested for a magnet, and the other methods have spin only where it found one. Wavenumbers are with the slab held still, so by the reduced mass the stretch of a bond to one of its atoms is too low, by up to about half where that atom is much the lighter. Reactants and products are each at their lowest found, and apart, from runs that aren't among those timed here. Free molecules and solids were relaxed in rev-vdW-DF2 too, in cells and meshes of their own, and each method has one cutoff for them and the slab. Atoms count as bonded within 1.22 times the sum of their covalent radii plus 0.1 Å, and hollows of different stacking aren't told apart.", "search": "The learned potential PET-MAD began 18 scans and 40 guesses with the bonds half made, and refined the lowest, which it also tried at 24 other places. Another learned potential climbed from 32 copies of the lowest tops. DFT tried 3 of the lowest paths, and a lower one may exist. Moves between sites and conformers are taken to be faster than the step. One calculator jumped between all these structures, which is the likely cause of any warning on its trajectory's energy.", "known_errors": ["Against 15 barriers of small molecules on Ru, Rh, Ir and NiAl, derived from measurements (three are those of functionals that match molecular beams, one of them RPBE), the mean absolute error was 0.41 eV (46% of the mean size) in rev-vdW-DF2, 0.50 (55%) in r²SCAN+rVV10, 0.35 (39%) in optB88-vdW and 0.16 (18%) in RPBE. On average rev-vdW-DF2 put the 7 from the gas 0.56 eV (77%) too low, the 5 splittings on the surface 0.29 eV (31%) too low and the 3 recombinations 0.28 eV (22%) too high. In rev-vdW-DF2, 29 differences between them of over 0.2 eV (0.87 on average) were 58% off, and 86% had the right sign. So rev-vdW-DF2 missed our pass mark (0.2 eV and 25%, with differences under 50% off and 85% right in sign). RPBE met it. Trends between faces are barely tested. No measured case had a halogen, a precursor or a large ligand, or was on Mo or a silicide.", "In all 26 whole reactions that were checked against tabulated enthalpies (of metal halides, carbonyls and RuO₄), all four methods put the way from the gaseous precursor to the film too far uphill, by a mean 1.6 to 1.9 eV a molecule (47% to 57% of the mean size). Their spread doesn't show this error, and how it's shared among the steps is unknown.", "A random 162 steps were searched again on PET-MAD alone, about three times as hard and from another seed. In rev-vdW-DF2 its top was over 0.1 eV lower (about 14% of a typical barrier) in 24, and that much higher in 11. Only 10 of the lower ones were converged saddles that lead to the products, and those were at most 0.5 eV lower.", "As a test of the program alone, VASP made r²SCAN+rVV10 single points on the same structures for 1099 steps of smaller fragments without spin. Its barriers differed from our DFT code's by a mean 0.004 eV (0.6% of their mean size), and by at most 0.03."], "outcome": "The top is a saddle that was converged on DFT's forces, with a negative curvature along its mode. DFT relaxations from its two sides gave the structures before and after it. Those could stop at 0.05 eV/Å, so either may be a shelf and no true minimum.", "top_above_the_reactants_eV": {"rev-vdW-DF2": 0.25, "r²SCAN+rVV10": 0.14, "optB88-vdW": 0.3, "RPBE": 0.26, "range": "0.16 eV, 67% of their mean size (0.16 eV without RPBE)"}, "top_above_the_free_molecule_eV": {"rev-vdW-DF2": -1.12, "r²SCAN+rVV10": -1.47, "optB88-vdW": -1.17, "RPBE": 0.4, "range": "1.87 eV, 180% of their mean size (0.35 eV without RPBE)", "signs": "differ, but only by RPBE's"}, "reaction_energy_eV": {"rev-vdW-DF2": -0.17, "r²SCAN+rVV10": -0.36, "optB88-vdW": -0.11, "RPBE": -0.29, "range": "0.25 eV, 108% of their mean size (0.25 eV without RPBE)", "signs": "agree"}, "rates": {"about": "By transition-state theory, at kT/h over the highest in free energy of the top and the two sides, with no tunnelling, diffusion or count of equivalent paths. Where two fragments meet, a constant is per site, and is to be multiplied by both coverages. The adsorbate's atoms vibrate harmonically on a rigid slab, with imaginary modes and those under 50 cm⁻¹ raised to that, which understates the entropy of what is loosely bound.", "°C": [200, 300, 400], "forward": {"rev-vdW-DF2_zero_point_change_to_the_top_eV": -0.02, "rev-vdW-DF2_prefactor_over_the_top_at_300_°C_per_s": "3.3e+12", "log10_rate_constant_per_s": {"rev-vdW-DF2": [10.0, 10.5, 10.8], "r²SCAN+rVV10": [11.2, 11.4, 11.6], "optB88-vdW": [9.5, 10.0, 10.4], "RPBE": [9.9, 10.4, 10.7], "range": [1.7, 1.4, 1.2], "range_without_RPBE": [1.7, 1.4, 1.2]}}, "backward": {"rev-vdW-DF2_zero_point_change_to_the_top_eV": 0.01, "rev-vdW-DF2_prefactor_over_the_top_at_300_°C_per_s": "3.4e+11", "log10_rate_constant_per_s": {"rev-vdW-DF2": [7.0, 7.8, 8.3], "r²SCAN+rVV10": [6.2, 7.1, 7.7], "optB88-vdW": [7.1, 7.9, 8.4], "RPBE": [5.5, 6.6, 7.3], "range": [1.6, 1.3, 1.1], "range_without_RPBE": [0.9, 0.8, 0.7]}}, "from_the_gas": {"about": "Of an ideal gas that is trapped at every collision, and then either leaves or takes this step, on 15 sites a nm².", "collisions_per_site_and_s_at_10_Pa": [6800.0, 6200.0, 5700.0], "log10_chance_per_collision": {"rev-vdW-DF2": [0.0, 0.0, 0.0], "r²SCAN+rVV10": [0.0, 0.0, 0.0], "optB88-vdW": [0.0, 0.0, 0.0], "RPBE": [-12.0, -11.1, -10.4], "range": [12.0, 11.1, 10.4], "range_without_RPBE": [0.0, 0.0, 0.0]}}}, "in_rev-vdW-DF2": {"apart": {"Al(Me-amd)(CH3)2*": "Al to 1 Cu; N to 1 Al", "Al(Me-amd)(CH3)*": "Al to 1 Al and 1 Cu; N to 1 Al", "CH3*": "C to 1 Al"}, "along_the_path": {"before": {"eV_against_the_top_on_the_structures_mesh": -0.25, "parting_Al1–C6_Å": 1.99, "bonded": "Al to 1 Al and 1 Cu; N to 1 Al"}, "top": {"eV_against_the_top_on_the_structures_mesh": 0.0, "parting_Al1–C6_Å": 2.5, "bonded": "Al to 2 Al and 1 Cu; C to 1 Al; N to 1 Al"}, "after": {"eV_against_the_top_on_the_structures_mesh": -0.2, "parting_Al1–C6_Å": 3.36, "bonded": "Al to 1 Al and 1 Cu; C to 1 Al; N to 1 Al"}}, "at_the_top": {"bonds_to_the_slab_Å": {"Al1–Cu(s)": [2.34], "Al1–Al(s)": [2.9, 3.08], "C6–Al(s)": [2.08], "N14–Al(s)": [1.97]}, "own_bonds_Å": {"Al1–C2": 1.97, "Al1–C6": 2.5, "C10–N14": 1.48, "N14–C15": 1.36, "C15–C16": 1.5, "Al1–N20": 1.95, "C15–N20": 1.32, "N20–C21": 1.46}, "bader_charge_e": -0.32, "bader_charges_e": {"Al1": 2.13, "C2": -0.7, "C6": -0.77, "C10": 0.3, "N14": -1.39, "C15": 0.99, "C16": 0.0, "N20": -1.37, "C21": 0.32}, "work_function_eV": {"clean": 4.6, "with_it": 3.58}, "d_band_centre_of_the_bonded_atoms_when_clean_eV": -3.3, "largest_move_of_a_slab_atom_Å": 0.18, "wavenumbers_cm-1": "94i 45 54 77 83 91 99 107 111 128 135 147 175 189 215 223 248 264 285 334 353 388 417 504 560 564 588 616 641 657 662 814 951 993 1026 1085 1090 1109 1136 1152 1176 1197 1334 1346 1360 1392 1396 1398 1405 1407 1415 1430 1436 1443 1445 1448 1519 2871 2901 2914 2920 2923 2931 2968 2986 2991 2994 2996 2999 2999 3024 3073", "structure_Å": "Al1 0.00 0.00 1.84; C2 -1.20 -0.80 3.18; H3 -1.31 -1.88 3.01; H4 -2.21 -0.36 3.11; H5 -0.84 -0.64 4.21; C6 -0.81 2.36 2.11; H7 -0.23 1.86 2.92; H8 -1.79 2.56 2.55; H9 -0.29 3.32 1.96; C10 1.89 -3.28 2.53; H11 1.13 -3.93 2.05; H12 2.87 -3.76 2.37; H13 1.66 -3.25 3.61; N14 1.79 -1.94 1.94; C15 2.40 -0.92 2.62; C16 3.68 -1.11 3.38; H17 3.95 -2.16 3.45; H18 4.48 -0.58 2.84; H19 3.62 -0.68 4.39; N20 1.79 0.26 2.55; C21 2.43 1.46 3.10; H22 3.51 1.47 2.91; H23 2.01 2.35 2.62; H24 2.26 1.53 4.19; Cu(s) -0.06 -0.17 -0.49; Al(s) -1.30 1.95 0.12; Al(s) 1.56 -1.89 -0.02"}}, "notes": ["In RPBE the reactant lies above the free molecule at this structure, so that method's rates here mean little.", "No barrier was sought between the gas and its adsorbed state."], "run_times": ["a search for a fragment's poses with the learned potential PET-MAD (96 atoms): 1,177 s on 16 vCPUs (Intel Xeon).", "a search for a step's saddles with the learned potential PET-MAD (96 atoms): 1,100 s on 16 vCPUs (Intel Xeon).", "rev-vdW-DF2 search for a saddle and its ends in our DFT code, with the learned potential PET-MAD choosing the steps (96 atoms): 1,712 s on 16 vCPUs (Intel Xeon).", "rev-vdW-DF2 relaxation of a slab in our DFT code (72 atoms): 53 s on 16 vCPUs (Intel Xeon).", "rev-vdW-DF2 single point on a slab in our DFT code, with a search for lower electronic states, 3 runs (72 to 96 atoms): 18 to 552 s each on 16 vCPUs (AMD EPYC, Intel Xeon).", "r²SCAN+rVV10 single point on a slab in our DFT code, with a search for lower electronic states, 2 runs (72 to 96 atoms): 322 to 354 s each on 16 vCPUs (Intel Xeon).", "optB88-vdW single point on a slab in our DFT code, with a search for lower electronic states, 2 runs (72 to 96 atoms): 32 to 126 s each on 16 vCPUs (Intel Xeon).", "RPBE single point on a slab in our DFT code, with a search for lower electronic states, 2 runs (72 to 96 atoms): 27 to 158 s each on 16 vCPUs (AMD EPYC, Intel Xeon).", "searches for saddles and their ends with a learned potential, and not DFT (96 atoms): 25 s on one shared H100.", "rev-vdW-DF2 force constants of an adsorbate by finite differences in our DFT code, 4 runs (96 atoms): 599 to 1,152 s each on 16 vCPUs (AMD EPYC, Intel Xeon)."]}